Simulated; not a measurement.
{"formula": "C6H10Ag2I2N2S2", "space_group": "P-1", "property": "electric field gradients and quadrupole couplings", "method": {"name": "r²SCAN+rVV10", "program": "dft", "known_error": "In our tests on 74 crystals, 83 quadrupole couplings of various elements lay typically 10% from the measured ones, and within 25% four times in five, though small ones can be far off."}, "notes": ["The gradients are for atoms at rest. Vzz is the tensor's principal value of largest size. A coupling is the size of eQVzz/h, for the isotope's tabulated quadrupole moment Q (Stone, IAEA, INDC(NDS)-0833, 2021). A site's number counts its element's sites in the structure's order.", "Spin–orbit coupling is left out, which can move the gradients at and beside I. In our tests it moved some heavy elements' by next to nothing, and Bi's in Bi₂Se₃ by over half.", "Our tests had no ²H, and no ¹⁴N in a molecule. Where water or a CH₃, NH₃ or NH₄ group turns, a measured coupling is an average, and can be far smaller.", "The remaining notes are on the crystal's structure and ground state.", "r²SCAN+rVV10 puts Cu's and Ag's filled d levels too high, so such a compound's gap is typically 0.6 to 1.1 eV too narrow, and can close."], "caution": "Some of these results are doubtful; see the notes after them.", "structure": {"cell": {"a": 8.15, "b": 9.271, "c": 9.596, "alpha": 103.75, "beta": 106.83, "gamma": 103.7}, "sites": [["Ag", "2i", 0.1145, 0.4391, 0.0888], ["Ag", "2i", 0.3246, 0.4512, 0.8684], ["C", "2i", 0.0156, 0.2276, 0.503], ["C", "2i", 0.0226, 0.0637, 0.2669], ["C", "2i", 0.0804, 0.6682, 0.4326], ["C", "2i", 0.2649, 0.9001, 0.7252], ["C", "2i", 0.3547, 0.8727, 0.6096], ["C", "2i", 0.3619, 0.6099, 0.4685], ["N", "2i", 0.0704, 0.863, 0.6442], ["N", "2i", 0.2591, 0.7131, 0.5006], ["H", "2i", 0.0301, 0.9537, 0.2868], ["H", "2i", 0.0544, 0.9619, 0.8549], ["H", "2i", 0.1597, 0.1431, 0.2995], ["H", "2i", 0.2863, 0.83, 0.802], ["H", "2i", 0.3195, 0.0241, 0.7964], ["H", "2i", 0.299, 0.4958, 0.4766], ["H", "2i", 0.3487, 0.9569, 0.5468], ["H", "2i", 0.3651, 0.5928, 0.3524], ["H", "2i", 0.4958, 0.8848, 0.6668], ["H", "2i", 0.4996, 0.6635, 0.5528], ["S", "2i", 0.0389, 0.5064, 0.7074], ["S", "2i", 0.2271, 0.2364, 0.6026], ["I", "2i", 0.2446, 0.7711, 0.117], ["I", "2i", 0.3701, 0.2878, 0.0904]], "relaxed_in": "r²SCAN+rVV10", "starting_structure": "a measured one from the Crystallography Open Database"}, "values": {"sites": {"Ag1": {"Vzz_1e21_V_per_m2": -4.33, "asymmetry": 0.94}, "Ag2": {"Vzz_1e21_V_per_m2": -5.04, "asymmetry": 0.98}, "C1": {"Vzz_1e21_V_per_m2": 2.26, "asymmetry": 0.47}, "C2": {"Vzz_1e21_V_per_m2": 3.66, "asymmetry": 0.11}, "C3": {"Vzz_1e21_V_per_m2": 2.16, "asymmetry": 0.36}, "C4": {"Vzz_1e21_V_per_m2": 3.42, "asymmetry": 0.27}, "C5": {"Vzz_1e21_V_per_m2": 3.45, "asymmetry": 0.33}, "C6": {"Vzz_1e21_V_per_m2": 3.67, "asymmetry": 0.1}, "N1": {"Vzz_1e21_V_per_m2": -6.11, "asymmetry": 0.1, "isotope": "14N", "quadrupole_coupling_size_MHz": 3.02, "highest_NQR_line_MHz": 2.34}, "N2": {"Vzz_1e21_V_per_m2": -6.01, "asymmetry": 0.01, "isotope": "14N", "quadrupole_coupling_size_MHz": 2.97, "highest_NQR_line_MHz": 2.23}, "H1": {"Vzz_1e21_V_per_m2": 2.71, "asymmetry": 0.06, "isotope": "2H", "quadrupole_coupling_size_MHz": 0.187, "highest_NQR_line_MHz": 0.143}, "H2": {"Vzz_1e21_V_per_m2": 2.71, "asymmetry": 0.1, "isotope": "2H", "quadrupole_coupling_size_MHz": 0.187, "highest_NQR_line_MHz": 0.145}, "H3": {"Vzz_1e21_V_per_m2": 2.77, "asymmetry": 0.08, "isotope": "2H", "quadrupole_coupling_size_MHz": 0.191, "highest_NQR_line_MHz": 0.147}, "H4": {"Vzz_1e21_V_per_m2": 2.57, "asymmetry": 0.06, "isotope": "2H", "quadrupole_coupling_size_MHz": 0.178, "highest_NQR_line_MHz": 0.136}, "H5": {"Vzz_1e21_V_per_m2": 2.6, "asymmetry": 0.07, "isotope": "2H", "quadrupole_coupling_size_MHz": 0.179, "highest_NQR_line_MHz": 0.138}, "H6": {"Vzz_1e21_V_per_m2": 2.68, "asymmetry": 0.09, "isotope": "2H", "quadrupole_coupling_size_MHz": 0.185, "highest_NQR_line_MHz": 0.143}, "H7": {"Vzz_1e21_V_per_m2": 2.6, "asymmetry": 0.05, "isotope": "2H", "quadrupole_coupling_size_MHz": 0.18, "highest_NQR_line_MHz": 0.137}, "H8": {"Vzz_1e21_V_per_m2": 2.63, "asymmetry": 0.06, "isotope": "2H", "quadrupole_coupling_size_MHz": 0.182, "highest_NQR_line_MHz": 0.139}, "H9": {"Vzz_1e21_V_per_m2": 2.72, "asymmetry": 0.07, "isotope": "2H", "quadrupole_coupling_size_MHz": 0.188, "highest_NQR_line_MHz": 0.145}, "H10": {"Vzz_1e21_V_per_m2": 2.78, "asymmetry": 0.11, "isotope": "2H", "quadrupole_coupling_size_MHz": 0.192, "highest_NQR_line_MHz": 0.149}, "S1": {"Vzz_1e21_V_per_m2": 17.3, "asymmetry": 0.82, "isotope": "33S", "quadrupole_coupling_size_MHz": 29.1, "highest_NQR_line_MHz": 16.1}, "S2": {"Vzz_1e21_V_per_m2": 18.1, "asymmetry": 0.82, "isotope": "33S", "quadrupole_coupling_size_MHz": 30.4, "highest_NQR_line_MHz": 16.8}, "I1": {"Vzz_1e21_V_per_m2": 31.1, "asymmetry": 0.48, "Vzz_axis": "towards a neighbouring H", "isotope": "127I", "quadrupole_coupling_size_MHz": 517, "highest_NQR_line_MHz": 149}, "I2": {"Vzz_1e21_V_per_m2": -25.8, "asymmetry": 0.77, "Vzz_axis": "at 79° to its shortest bond (to Ag)", "isotope": "127I", "quadrupole_coupling_size_MHz": 429, "highest_NQR_line_MHz": 118}}}, "ground_state": {"method": "r²SCAN+rVV10", "program": "dft", "energy_above_hull_meV_per_atom": 181, "magnetic_order": "none"}, "notes_on_the_results": {"notes": ["By Löwdin's projections, I1's p orbital along the axis of Vzz holds 1.74 electrons, and the two across it 1.92 each on average; I2's p orbital along the axis of Vzz holds 1.92 electrons, and the two across it 1.78 each on average. These counts move charge from anions to cations, so they compare only between sites with like neighbours, and to about 0.03 electron. In our tests an imbalance of under 0.2 electron followed the gradient poorly.", "Where the asymmetry is near 1, Vzz's sign and axis say little.", "The remaining notes are on the crystal's structure and ground state.", "Its volume ends 5% smaller than in the measured structure from which it began. The calculation leaves out thermal and zero-point expansion."]}, "run_times": {"this_property": ["r²SCAN+rVV10 single point with electric field gradients (48 atoms, 80 k-points): 31 s on 16 vCPUs (AMD EPYC).", "r²SCAN+rVV10 single point (48 atoms, 80 k-points): 53 s on 16 vCPUs (AMD EPYC).", "Together these used 22 vCPU-minutes."]}}